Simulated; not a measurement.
{"formula": "C41H35FeNP2", "space_group": "P1", "property": "Mössbauer parameters", "of": {"nucleus": "57Fe"}, "method": {"name": "r²SCAN+rVV10", "program": "dft", "known_error": "In our tests its isomer shifts missed 37 measured ones by 0.07 mm/s on average, and its splittings were typically a quarter off, but far more in FeSi, FeP and FeSe and where d orbitals are nearly degenerate."}, "notes": ["The parameters are for atoms at rest. Velocities are for the γ ray of 14.41 keV. The splitting has the sign of eQVzz, for the excited level's tabulated quadrupole moment Q of +160 mb (Stone, IAEA, INDC(NDS)-0833, 2021).", "The isomer shift is against α-iron, at room temperature, from the density at the nucleus by a straight line that is fitted to the measured shifts of 37 sites.", "The remaining notes are on the crystal's structure and ground state.", "In a crystal of molecules, the gap in r²SCAN+rVV10 was typically 35 to 45% narrower than by G₀W₀ in our tests."], "structure": {"cell": {"a": 9.251, "b": 10.229, "c": 10.223, "alpha": 112.95, "beta": 111.93, "gamma": 98.11}, "sites": [["N", "1a", -0.0035, -0.0112, -0.0002], ["H", "1a", 0.0134, 0.2767, 0.4537], ["H", "1a", 0.0314, 0.0189, 0.2734], ["H", "1a", 0.0307, 0.7912, 0.6829], ["H", "1a", 0.0726, 0.4192, 0.099], ["H", "1a", 0.105, 0.0715, 0.4807], ["H", "1a", 0.1323, 0.6991, 0.8889], ["H", "1a", 0.1625, 0.4662, 0.4408], ["H", "1a", 0.1879, 0.6681, 0.1302], ["H", "1a", 0.1973, 0.8902, 0.4483], ["H", "1a", 0.2164, 0.3049, 0.7507], ["H", "1a", 0.2109, 0.2892, 0.2545], ["H", "1a", 0.3308, 0.7167, 0.5074], ["H", "1a", 0.3437, 0.7327, 0.811], ["H", "1a", 0.3405, 0.1945, 0.0818], ["H", "1a", 0.3533, 0.3468, 0.5422], ["H", "1a", 0.3875, 0.9673, 0.8464], ["H", "1a", 0.4059, 0.91, 0.2888], ["H", "1a", 0.4707, 0.6185, 0.6402], ["H", "1a", 0.5046, 0.4643, 0.8689], ["H", "1a", 0.4938, 0.6597, 0.2189], ["H", "1a", 0.5022, 0.8431, 0.1078], ["H", "1a", 0.5337, 0.0666, 0.6106], ["H", "1a", 0.5955, 0.1392, 0.1825], ["H", "1a", 0.6169, 0.3061, 0.649], ["H", "1a", 0.6766, 0.1253, 0.9604], ["H", "1a", 0.679, 0.666, 0.4982], ["H", "1a", 0.7027, 0.9184, 0.7395], ["H", "1a", 0.736, 0.3766, 0.9738], ["H", "1a", 0.7529, 0.6096, 0.7642], ["H", "1a", 0.7204, 0.5617, 0.2393], ["H", "1a", 0.8327, 0.1478, 0.2736], ["H", "1a", 0.8543, 0.3877, 0.2991], ["H", "1a", 0.9084, 0.7152, 0.0571], ["H", "1a", 0.9055, 0.198, 0.8265], ["H", "1a", 0.9672, 0.4795, 0.6174], ["Fe", "1a", 0.7377, 0.9387, 0.4823], ["C", "1a", 0.0141, 0.9476, 0.8853], ["C", "1a", 0.0319, 0.9066, 0.743], ["C", "1a", 0.0506, 0.4316, 0.9933], ["C", "1a", 0.0852, 0.5887, 0.8751], ["C", "1a", 0.1022, 0.5417, 0.4114], ["C", "1a", 0.1156, 0.5719, 1.0108], ["C", "1a", 0.1146, 0.0304, 0.7254], ["C", "1a", 0.1207, 0.7808, 0.4153], ["C", "1a", 0.197, 0.6822, 0.4501], ["C", "1a", 0.2808, 0.123, 0.7876], ["C", "1a", 0.3167, 0.2643, 0.7941], ["C", "1a", 0.3288, 0.2734, 0.304], ["C", "1a", 0.4137, 0.0755, 0.8496], ["C", "1a", 0.4004, 0.2178, 0.2057], ["C", "1a", 0.4073, 0.3043, 0.4633], ["C", "1a", 0.4791, 0.3544, 0.862], ["C", "1a", 0.4682, 0.7305, 0.866], ["C", "1a", 0.4795, 0.8778, 0.3736], ["C", "1a", 0.5266, 0.7468, 0.338], ["C", "1a", 0.5387, 0.6656, 0.7695], ["C", "1a", 0.5479, 0.9619, 0.5445], ["C", "1a", 0.5759, 0.1652, 0.9151], ["C", "1a", 0.5466, 0.1882, 0.2643], ["C", "1a", 0.5563, 0.2796, 0.5238], ["C", "1a", 0.5566, 0.7913, 0.0323], ["C", "1a", 0.6097, 0.3055, 0.922], ["C", "1a", 0.6228, 0.7489, 0.4854], ["C", "1a", 0.6351, 0.8824, 0.6127], ["C", "1a", 0.6265, 0.2186, 0.4243], ["C", "1a", 0.6972, 0.6602, 0.8388], ["C", "1a", 0.7156, 0.7859, 0.1027], ["C", "1a", 0.7847, 0.7194, 0.0042], ["C", "1a", 0.8544, 0.5967, 0.2991], ["C", "1a", 0.9196, 0.1658, 0.3915], ["C", "1a", 0.9275, 0.3226, 0.7039], ["C", "1a", 0.9303, 0.4981, 0.3333], ["C", "1a", 0.9562, 0.3076, 0.8405], ["C", "1a", 0.9487, 0.7398, 0.3415], ["C", "1a", 0.9524, 0.9816, 0.6376], ["C", "1a", 0.9917, 0.4647, 0.7224], ["C", "1a", 0.9962, 0.0408, 0.3688], ["P", "1a", 0.8015, 0.1583, 0.503], ["P", "1a", 0.8412, 0.8723, 0.3214]], "relaxed_in": "r²SCAN+rVV10", "starting_structure": "a measured one from the Crystallography Open Database"}, "values": {"sites": {"Fe": {"isomer_shift_mm_per_s": 0.08, "quadrupole_splitting_mm_per_s": 1.29, "Vzz_1e21_V_per_m2": 7.43, "asymmetry": 0.53, "Vzz_axis": "at 60° to its shortest bond (to C)"}}}, "ground_state": {"method": "r²SCAN+rVV10", "program": "dft", "energy_above_hull_meV_per_atom": 211, "magnetic_order": "none"}, "notes_on_the_results": {"notes": ["By Löwdin's projections, Fe's d orbitals hold 6.98 electrons, and dxy + dx²−y² − (dxz + dyz)/2 − dz² is +0.35, with z along the axis of Vzz. These counts move charge from anions to cations, so they compare only between sites with like neighbours, and to about 0.03 electron. A positive imbalance makes Vzz more positive, but uneven p orbitals, which aren't counted, often outweigh it.", "The remaining notes are on the crystal's structure and ground state.", "Its volume ends 7% smaller than in the measured structure from which it began. The calculation leaves out thermal and zero-point expansion."]}, "run_times": {"this_property": ["r²SCAN+rVV10 single point with electric field gradients (80 atoms, 4×4×4 k-mesh): 39 s on 16 vCPUs (AMD EPYC).", "r²SCAN+rVV10 single point (80 atoms, 4×4×4 k-mesh): 2.8 min on 16 vCPUs (Intel Xeon).", "Together these used 55 vCPU-minutes."]}}